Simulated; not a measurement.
{"film": "borophosphosilicate glass with three B and two P to 14 Si", "guest": "Ti", "charge": "+1", "method": "Plane-wave PAW DFT in our DFT code, at Γ, in fixed periodic cells with one added atom of the guest. Many starts were proposed by a learned potential, and r²SCAN found every structure here, with a cutoff of 330 eV, coarse grids and a held total spin. Energies are single points at those structures, with a free spin and the program's search for lower electronic states, in r²SCAN, r²SCAN+rVV10 and PBEsol at 570 eV, and in HSE06 and DD-PBE0 at 510 eV. (The cutoffs are smooth, and the program's warnings quote their upper ends, 10% higher.) Another method may prefer another site, spin or path than r²SCAN's. DD-PBE0 is PBE0 with 1/ε∞ of exact exchange, here 0.46. A full shell with a wide gap was tested for a magnetic state only in r²SCAN. There is no spin–orbit coupling, and no thermal or zero-point term. A cell's highest filled and lowest empty Kohn–Sham levels are given where they lie at the guest, shifted for its images, which can put them outside the gap.", "cells": "The film is modelled by 5 periodic cells, with no surface, which were chosen from 12 for a low energy and a wide gap. Each was built from chosen groups, with no dangling bond, by Wooten, Winer and Weaire's bond switching on our own rough springs, at a chosen 2.18 g/cm³, so its chemistry is assumed, and a deposited film has more defects. The learned potential PET-MAD-S 1.6 then relaxed each, with or without a brief anneal, and kept whichever of 40 or more local disturbances lowered it, and r²SCAN+rVV10 relaxed it to zero stress. This record uses 2 of them.", "check_against_measurements": "This film and charge haven't been checked. In the method's main check, which it missed, singly charged ions' barriers in SiO₂ and As₂Se₃ were about a quarter too low. Six looser comparisons were from 56% too low to 31% too high, and four disputed or doubtful measurements were missed by factors of 2 to 9.", "known_errors": "Cells' barriers scatter by a median 21% of their mean. A missed chain leaves a barrier too high, and a missed site too low. Searched twice as hard from another seed, 11 barriers under 2.8 eV moved by a mean of 7% (37% at worst). Higher ones are usually too high: 11 moved by a mean of 12% (39% at worst), mostly downwards. The RPA, at r²SCAN's structures, differed from 113 full shells' barriers by a mean of 4%, and VASP's r²SCAN from 14 barriers by 1%. In cells four times as large, 9 barriers at charge +1 moved by a mean of 1.4%, and 3 other saddles weren't found again. Real films have rarer and deeper traps, and other defects, than a few small cells do.", "film_alone": {"atoms_in_a_cell": {"Si": 28, "B": 6, "P": 4, "O": 75}, "density_g_per_cm3": 2.26, "r²SCAN_permittivity_at_Γ_as_a_median_of_three_cells": {"static": 3.95, "optical": 2.19}, "gap_at_Γ_eV": {"r²SCAN": 5.89, "r²SCAN+rVV10": 5.76, "PBEsol": 5.25, "HSE06": 7.01, "DD-PBE0": 9.91}}, "definitions": "A cell's barrier is the highest top on the lowest chain of hops found that takes the guest from its lowest site to a site at least 10 Å away, and counts from the lowest site. The search, in r²SCAN, pulled the guest from the low sites in many directions, ran elastic bands between some of them, converged the saddles that mattered, and relaxed to both sides of each. The other methods were run only at the first site and r²SCAN's one or two highest tops, so they can miss their own highest. It's that atom's own barrier, with no field and no other defect. The charge is the whole cell's, and the barrier has no correction for its images. The film's strain energy is that of its atoms as they stand, with the guest taken away, over the untouched film. Its lasting change compares the last site with the first, each emptied and relaxed. Two of the film's atoms count as bonded up to 0.33 Å over their covalent radii's sum, unless both are Si, Ge, B or P and they share two or more N, O or C neighbours. A bond is listed as broken or made only if their distance also changes by over 0.5 Å, and a metal's contacts with metals, Si or Ge aren't listed.", "this_charge's_mean_energy_over_the_stablest_at_mid-gap_eV": {"r²SCAN": 0.2, "HSE06": 0.0}, "mean_barrier_eV": {"r²SCAN": 3.22, "r²SCAN+rVV10": 3.23, "PBEsol": 3.12, "HSE06": 3.06, "DD-PBE0": 3.01}, "methods_spread_percent_of_r²SCAN's": 7, "methods_agree_on_the_cells'_order": true, "rates": {"about": "log₁₀ of the rate a second of such a move, from each method's mean barrier, with an assumed prefactor of 10¹³ a second, no field, and the film and the charge unchanged. An error of 0.2 eV is 1.5 powers of ten at 400 °C.", "100 °C": {"r²SCAN": -30.5, "r²SCAN+rVV10": -30.6, "PBEsol": -29.1, "HSE06": -28.3, "DD-PBE0": -27.7, "r²SCAN's_slowest_and_fastest_cells": [-32.5, -28.7]}, "400 °C": {"r²SCAN": -11.1, "r²SCAN+rVV10": -11.2, "PBEsol": -10.4, "HSE06": -9.9, "DD-PBE0": -9.5, "r²SCAN's_slowest_and_fastest_cells": [-12.2, -10.1]}}, "by_cell": {"cell 1": {"search": "850 pulls (52 of them drawing together atoms of the film that had lost a bond) and 36 bands met 362 sites and 17 converged saddles, in 43,244 force calls, of which the last 4,986 gained little or nothing.", "barrier_eV": {"r²SCAN": 3.37, "r²SCAN+rVV10": 3.38, "PBEsol": 3.13, "HSE06": 3.05, "DD-PBE0": 3.04}, "r²SCAN": {"lowest_site": {"film's_bonds_changed": {"broken": {"P–O": 3}, "made": {"P–O": 1}}, "neighbours_Å": "O 1.78, O 1.80, O 1.82, O 1.93, O 2.83", "guest's_Bader_charge_e": 2.33, "cell's_moment_μB": 1.0, "guest's_Hirshfeld_moment_μB": 0.1, "highest_filled_level": {"over_the_film's_valence_edge_eV": 1.53, "share_on_the_guest": 0.08}, "lowest_empty_level": {"over_the_film's_valence_edge_eV": 3.09, "share_on_the_guest": 0.55}, "film's_strain_energy_eV": 12.01, "atoms_within_3.6_Å_of_the_guest_xyz": "O -1.78 0.13 0.03; O 0.26 1.57 0.85; O 0.66 0.15 -1.69; O 0.64 -1.33 1.24; O -0.61 -2.42 -1.32; Si 1.47 2.27 1.65; Si -3.04 0.66 0.91; Si 0.34 -0.03 -3.27; O 2.76 1.40 1.25; P 0.61 -1.86 2.73"}, "highest_top": {"distance_from_the_lowest_site_Å": 3.4, "film's_bonds_changed_since_then": {"broken": {"P–O": 1}, "made": {"P–O": 2}}, "neighbours_Å": "O 1.71, O 2.06, O 2.18, O 2.21, O 2.68", "guest's_Bader_charge_e": 1.89, "cell's_moment_μB": 1.0, "guest's_Hirshfeld_moment_μB": 0.95, "highest_filled_level": {"over_the_film's_valence_edge_eV": 2.23, "share_on_the_guest": 0.84}, "lowest_empty_level": {"over_the_film's_valence_edge_eV": 3.54, "share_on_the_guest": 0.26}, "film's_strain_energy_eV": 10.34, "atoms_within_3.6_Å_of_the_guest_xyz": "O -0.71 -1.52 -0.31; O -1.61 0.51 1.18; O 0.45 -0.40 2.10; O 1.89 0.52 -1.02; O -0.23 2.33 -1.32; Si -1.00 0.28 2.64; P -2.54 -1.78 0.39; P 2.72 1.66 -0.51; B 0.51 3.23 -0.57; O 1.78 2.87 -0.17; O -1.79 0.92 -2.85; Si 1.50 -1.32 2.97; O -2.96 -1.66 -1.12"}, "hops": [{"top_eV": 1.47, "top_is": "the highest point of a pull or a band, as no saddle converged", "neighbours_at_the_top_Å": "O 1.78, O 1.79, O 1.85, O 2.01, O 2.48", "next_site_eV": 0.48, "neighbours_there_Å": "O 1.77, O 1.79, O 1.81, O 1.91", "guest_moves_Å": 0.4, "film's_largest_move_Å": 1.2}, {"top_eV": 3.37, "neighbours_at_the_top_Å": "O 1.71, O 2.06, O 2.18, O 2.21, O 2.68", "next_site_eV": 1.03, "neighbours_there_Å": "O 1.63, O 2.06, O 2.33, O 2.37, O 2.64", "guest_moves_Å": 4.6, "film's_largest_move_Å": 4.9, "lesser_sites_passed": 7}, {"top_eV": 3.03, "top_is": "the highest point of a pull or a band, as no saddle converged", "neighbours_at_the_top_Å": "O 1.64, O 2.02, O 2.16, O 2.48, O 2.55, O 2.59", "next_site_eV": 1.66, "neighbours_there_Å": "O 1.70, O 2.02, O 2.12, O 2.20, O 2.31, O 2.77", "guest_moves_Å": 2.9, "film's_largest_move_Å": 3.9}, {"top_eV": 2.67, "top_is": "the highest point of a pull or a band, as no saddle converged", "neighbours_at_the_top_Å": "O 1.79, O 2.04, O 2.04, O 2.19, O 2.77, O 2.80", "next_site_eV": 0.72, "neighbours_there_Å": "O 1.81, O 1.90, O 2.12, O 2.15, O 2.26, O 2.48", "guest_moves_Å": 1.7, "film's_largest_move_Å": 1.7}, {"top_eV": 1.61, "neighbours_at_the_top_Å": "O 1.80, O 2.01, O 2.02, O 2.03", "next_site_eV": 0.36, "neighbours_there_Å": "O 1.78, O 2.03, O 2.14, O 2.18, O 2.49, O 2.58", "guest_moves_Å": 1.2, "film's_largest_move_Å": 1.7}, {"top_eV": 1.8, "neighbours_at_the_top_Å": "O 1.74, O 1.98, O 2.12, O 2.21, O 2.42, O 2.69", "next_site_eV": 1.61, "neighbours_there_Å": "O 1.76, O 1.99, O 2.11, O 2.27, O 2.32, O 2.47", "guest_moves_Å": 2.6, "film's_largest_move_Å": 0.9, "lesser_sites_passed": 1}], "film's_bonds_changed_at_the_end": {"broken": {"Si–O": 2, "P–O": 2}, "made": {"Si–O": 2, "B–O": 1, "P–O": 3}}, "lasting_change_in_the_film_eV": -3.92}}, "cell 2": {"search": "447 pulls (70 of them drawing together atoms of the film that had lost a bond) and 14 bands met 244 sites and 21 converged saddles, in 28,179 force calls, of which the last 7,688 gained little or nothing.", "barrier_eV": {"r²SCAN": 3.08, "r²SCAN+rVV10": 3.07, "PBEsol": 3.12, "HSE06": 3.06, "DD-PBE0": 2.98}, "r²SCAN": {"lowest_site": {"film's_bonds_changed": {"broken": {"P–O": 3}, "made": {"P–O": 1}}, "neighbours_Å": "O 1.78, O 1.79, O 1.80, O 1.87", "guest's_Bader_charge_e": 2.32, "cell's_moment_μB": 1.0, "guest's_Hirshfeld_moment_μB": 0.1, "highest_filled_level": {"over_the_film's_valence_edge_eV": 1.37, "share_on_the_guest": 0.08}, "lowest_empty_level": {"over_the_film's_valence_edge_eV": 3.02, "share_on_the_guest": 0.61}, "film's_strain_energy_eV": 11.35, "atoms_within_3.6_Å_of_the_guest_xyz": "O 1.16 -1.28 -0.44; O 1.10 1.36 0.37; O -1.20 0.32 -1.31; O -0.73 -1.01 1.40; P -0.49 -2.56 1.59; Si 2.70 1.58 0.55; Si -2.35 -0.53 -2.07; O -1.06 -3.13 0.01; Si 1.94 -2.34 -1.34; O 3.54 0.24 0.13"}, "highest_top": {"distance_from_the_lowest_site_Å": 10.0, "film's_bonds_changed_since_then": {"broken": {"P–O": 2}, "made": {"P–O": 3}}, "neighbours_Å": "O 1.65, O 2.13, O 2.17, O 2.35, O 2.38, O 2.45, B 2.50", "guest's_Bader_charge_e": 1.77, "cell's_moment_μB": 1.0, "guest's_Hirshfeld_moment_μB": 0.92, "highest_filled_level": {"over_the_film's_valence_edge_eV": 2.67, "share_on_the_guest": 0.81}, "lowest_empty_level": {"over_the_film's_valence_edge_eV": 4.69, "share_on_the_guest": 0.62}, "film's_strain_energy_eV": 7.91, "atoms_within_3.6_Å_of_the_guest_xyz": "O -0.42 1.33 -0.88; O -1.60 -0.96 -1.02; O 0.67 -1.50 -1.42; O -0.89 0.13 2.17; O 0.48 1.80 1.49; O 2.20 -0.94 0.51; B -0.82 1.49 1.83; Si -0.71 -1.42 -2.32; Si 2.04 -2.04 -0.73; B -2.88 -0.45 -0.99; O 2.14 2.29 -0.62; O -3.25 0.25 0.09; Si 1.37 2.91 0.66; O -1.93 2.19 1.54; O -0.64 -3.14 0.80; O -0.41 -0.35 -3.48"}, "hops": [{"top_eV": 2.59, "top_is": "the highest point of a pull or a band, as no saddle converged", "neighbours_at_the_top_Å": "O 1.84, O 1.85, O 2.10, O 2.23, O 2.42, O 2.75", "next_site_eV": 0.18, "neighbours_there_Å": "O 1.81, O 1.81, O 1.94", "guest_moves_Å": 2.5, "film's_largest_move_Å": 3.7, "lesser_sites_passed": 3}, {"top_eV": 2.06, "neighbours_at_the_top_Å": "O 1.67, O 2.00, O 2.04, O 2.63", "next_site_eV": 1.45, "neighbours_there_Å": "O 1.63, O 2.04, O 2.19, O 2.74", "guest_moves_Å": 1.2, "film's_largest_move_Å": 1.3}, {"top_eV": 2.03, "neighbours_at_the_top_Å": "O 1.62, O 2.13, O 2.47, O 2.47, O 2.55", "next_site_eV": 1.23, "neighbours_there_Å": "O 1.62, O 2.06, O 2.27, O 2.27", "guest_moves_Å": 4.5, "film's_largest_move_Å": 5.1, "lesser_sites_passed": 3}, {"top_eV": 3.05, "neighbours_at_the_top_Å": "O 1.61, O 2.21, O 2.29, O 2.44", "next_site_eV": 2.41, "neighbours_there_Å": "O 1.62, O 2.25, O 2.30, O 2.39", "guest_moves_Å": 5.1, "film's_largest_move_Å": 3.1, "lesser_sites_passed": 4}, {"top_eV": 2.83, "neighbours_at_the_top_Å": "O 1.62, O 2.21, O 2.25, O 2.58, O 2.81", "next_site_eV": 2.16, "neighbours_there_Å": "O 1.64, O 2.24, O 2.26, O 2.28, O 2.32, O 2.68", "guest_moves_Å": 1.9, "film's_largest_move_Å": 2.6, "lesser_sites_passed": 1}, {"top_eV": 3.08, "neighbours_at_the_top_Å": "O 1.65, O 2.13, O 2.17, O 2.35, O 2.38, O 2.45, B 2.50", "next_site_eV": 2.53, "neighbours_there_Å": "O 1.74, O 2.04, O 2.10, O 2.13, O 2.35, O 2.35", "guest_moves_Å": 2.7, "film's_largest_move_Å": 2.4, "lesser_sites_passed": 1}], "film's_bonds_changed_at_the_end": {"broken": {"P–O": 2}, "made": {"B–O": 1, "P–O": 3}}, "lasting_change_in_the_film_eV": 5.63}}}, "doubts": ["Some of these results are doubtful; see the notes after them."], "notes_on_the_results": {"doubts": ["In cell 2 the guest leaves the film damaged, so a lower way probably exists, which may be a collective one."]}, "run_times": ["further relaxations at one charge, in r²SCAN at the searches' cutoff, in our DFT code, 2 runs (114 atoms): 213 to 233 s each on one H100.", "a stretch of the search for hops, in r²SCAN at the searches' cutoff, in our DFT code, 8 runs (114 atoms): 1,001 to 4,314 s each on one H100.", "searches for saddles and their ends with a learned potential, and not DFT, 4 runs (114 atoms): 619 to 738 s each on one shared H100.", "bands that could complete a lower chain, in r²SCAN at the searches' cutoff, in our DFT code, 2 runs (114 atoms): 86 to 133 s each on one H100.", "single points in r²SCAN, with the search for lower states, in our DFT code, 8 runs (113 to 114 atoms): 270 to 1,294 s each on 8 vCPUs (AMD EPYC 9755).", "single points in r²SCAN, then r²SCAN+rVV10, then PBEsol, with the search for lower states, in our DFT code, 5 runs (114 atoms): 210 to 397 s each on 8 vCPUs (AMD EPYC 9755).", "single points in HSE06, then DD-PBE0, with the search for lower states, in our DFT code, 5 runs (114 atoms): 26 to 34 s each on one H100.", "relaxations of the film with the guest taken out, in r²SCAN at the searches' cutoff, in our DFT code, 2 runs (113 atoms): 494 to 837 s each on 4 vCPUs (AMD EPYC 9755)."]}